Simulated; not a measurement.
{"formula": "Mg2InGa", "space_group": "Fm-3m", "property": "relaxed structure and formation energy", "method": {"name": "r²SCAN", "program": "dft", "known_error": "On alloys and other crystals with few anions or none in our tests, it missed measured formation enthalpies by 0.05 eV per atom and volumes by 1.5% on average. Its competing phases and elements may have used any of our builds. Put on one zero, their energies agreed within 0.13 meV per atom in nine of ten, but about one magnetic run in fifty ended in another state."}, "notes": ["A learned potential took the relaxation's first steps, and DFT finished it. No distortion of lower symmetry was looked for, except any that an order of spins or orbitals brings, so the crystal may be unstable against one.", "The hull is built from a list of measured and predicted phases of these elements, in the same method. Most of those were relaxed by a learned potential and then loosely by DFT, which in a few left the potential's cell as it was.", "The states at the Fermi level are averaged over about 0.1 eV.", "The formation energy is relative to hcp Mg, tetragonal In and α-Ga."], "values": {"formation_energy_eV_per_atom": -0.09, "energy_above_hull_meV_per_atom": 64, "cohesive_energy_eV_per_atom": 2.26, "band_gap_eV": 0.0, "states_at_fermi_level_per_eV_per_atom": 0.28, "unenhanced_sommerfeld_coefficient_mJ_per_K2_per_mol_of_atoms": 0.65, "density_g_per_cm3": 4.64, "volume_Å3_per_atom": 20.88, "magnetic_order": "none", "dimensions_of_bonding": 3, "is_polar": false, "nearest_neighbours_Å": {"Mg–Ga": 3.0, "Mg–In": 3.0}, "neighbours": {"Mg": "4 In at 3.00 Å, 4 Ga at 3.00 Å and 6 Mg at 3.47 Å", "In": "8 Mg at 3.00 Å and 6 Ga at 3.47 Å", "Ga": "8 Mg at 3.00 Å and 6 In at 3.47 Å"}, "lowest_mixture_of_other_formulas": [{"formula": "MgGa", "space_group": "Cmcm", "share_of_atoms": 0.5, "formation_energy_eV_per_atom": -0.173, "structure_is_by_analogy": true}, {"formula": "MgIn", "space_group": "P4/mmm", "share_of_atoms": 0.5, "formation_energy_eV_per_atom": -0.136, "structure_is_from": "the Materials Project"}], "energy_above_that_mixture_meV_per_atom": 64}, "structure": {"cell": {"a": 6.939}, "sites": [["Mg", "8c", 0.25, 0.25, 0.25], ["In", "4a", 0, 0, 0], ["Ga", "4b", 0.5, 0.5, 0.5]], "relaxed_in": "r²SCAN", "before_relaxation": {"source": "a calculated one from the Alexandria database", "space_group": "Fm-3m", "cell": {"a": 7.017}, "sites": [["Mg", "8c", 0.25, 0.25, 0.25], ["In", "4a", 0, 0, 0], ["Ga", "4b", 0.5, 0.5, 0.5]]}}, "notes_on_the_results": {"notes": ["Another structure of this formula, one from Alexandria in space group P4/mmm, lies 23 meV per atom below the crystal. That structure has a formation energy of −0.113 eV per atom and 20.6 Å³ per atom, and is listed with 4 atoms in its primitive cell. On its own mesh of k-points, that structure's gap is zero in r²SCAN.", "No moments survive from a start with parallel spins.", "Its electrons could fill whole bands, but these overlap the next by at least 0.83 eV."]}, "run_times": {"relaxation_and_ground_state": ["The learned potential PET-MAD, first guess at the structure, which DFT may not use (4 atoms): 7 s on 4 vCPUs (AMD EPYC).", "r²SCAN single point, 3 runs (4 atoms): from 4 s (7×7×7 k-mesh, light settings) to 7 s (5×5×5 k-mesh, spin-polarised) on 4 vCPUs (Intel Xeon), summing to 16 s.", "r²SCAN relaxation, 2 runs (4 atoms, 4 steps): 8 s (432 k-points) and 12 s (14×14×14 k-mesh) on 4 vCPUs (Intel Xeon).", "r²SCAN single point with band energies (4 atoms, 8×8×8 k-mesh, bands at 108 k-points): 6 s on 4 vCPUs (Intel Xeon).", "Together these used 3.3 vCPU-minutes."]}}